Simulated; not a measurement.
{"formula": "Ag2GeF7", "space_group": "C2/c", "property": "dielectric response", "method": {"name": "r²SCAN finite displacements for the vibrations and the Born charges, by forces and Berry phases, and HSE06 perturbation theory for the electronic permittivity, at 0 K, in its magnetic order", "program": "dft", "known_error": "In our tests of this method on magnetic insulators in which HSE06 gave a value, most of them with a U, the electronic permittivity was typically 5% from the measured one (12 crystals, whose mean errors reached 10%), and the static one typically 7% (15, many measured at room temperature, whose mean errors reached 21%), but no tested crystal had a moment on a 4d or 5d metal."}, "notes": ["Perturbation theory here doesn't take r²SCAN with spin, so the electronic permittivity is HSE06's, on the same structure.", "The indices and the reflectance, at normal incidence, hold well below the gap and above the vibrations, and the polarisability is by Clausius and Mossotti's relation. A single permittivity is a mean over directions, and the single index and the reflectance follow from the mean electronic permittivity. The principal indices are listed lowest first, and the birefringence is their spread.", "Tensors have x along a and y in the plane of a and b, and a Born tensor is that of the atom at its site's listed position, with a row for each direction of the field. An element's sites are numbered in the structure's order.", "The listed frequencies are harmonic, at Γ and transverse, with each degenerate set given once, and a negative one is imaginary. Stability away from Γ wasn't calculated.", "The remaining notes are on the crystal's structure and ground state.", "r²SCAN can choose the wrong magnetic order, or give one to a crystal that really has none."], "caution": "Some of these results are doubtful; see the notes after them.", "structure": {"cell": {"a": 9.23, "b": 8.053, "c": 9.446, "beta": 113.19}, "sites": [["Ag", "8f", 0.116, 0.1781, 0.1255], ["Ge", "4e", 0, 0.8117, 0.25], ["F", "4e", 0, 0.2857, 0.25], ["F", "8f", 0.0865, 0.026, 0.8951], ["F", "8f", 0.0986, 0.3388, 0.895], ["F", "8f", 0.1682, 0.179, 0.6989]], "relaxed_in": "r²SCAN", "starting_structure": "a calculated one from the Alexandria database"}, "values": {"static_permittivity": null, "electronic_permittivity": 3.06, "ionic_permittivity": null, "refractive_index": 1.75, "principal_refractive_indices": [1.43, 1.464, 2.235], "birefringence": 0.805, "reflectance_below_the_gap": 0.074, "electronic_polarisability_Å3_per_formula_unit": 15.7, "static_permittivity_tensor": null, "electronic_permittivity_tensor": [[4.01, 0, -1.35], [0, 2.04, 0], [-1.35, 0, 3.13]], "born_charges_e": [{"site": "Ag", "mean": 1.28, "tensor": [[0.88, 0.55, 0.61], [0.43, 1.51, 0.24], [0.55, 0.03, 1.46]]}, {"site": "Ge", "mean": 3.88, "tensor": [[4.45, 0, -0.62], [0, 3.12, 0], [-0.14, 0, 4.07]]}, {"site": "F1", "mean": 0.24, "tensor": [[1.04, 0, -1.04], [0, -0.62, 0], [-1.16, 0, 0.28]]}, {"site": "F2", "mean": -1.06, "tensor": [[-0.55, 0.3, 0.35], [-0.14, -1.14, 0.15], [-0.18, -0.22, -1.48]]}, {"site": "F3", "mean": -1.16, "tensor": [[-1.22, -0.26, 0.19], [-0.17, -0.84, -0.11], [0.14, -0.14, -1.43]]}, {"site": "F4", "mean": -1.12, "tensor": [[-1.85, -0.46, -0.32], [-0.29, -0.78, -0.19], [0.13, 0.01, -0.73]]}], "infrared_active_frequencies_cm-1": [-30, 36, 38, 76, 86, 111, 112, 121, 139, 155, 203, 222, 235, 289, 305, 320, 329, 338, 345, 364, 394, 461, 475, 572, 593, 594, 613], "permittivity_that_each_adds": null, "other_optical_frequencies_cm-1": [-18, 24, 42, 45, 54, 61, 92, 104, 117, 123, 126, 134, 154, 210, 223, 238, 282, 307, 328, 332, 340, 343, 351, 404, 452, 468, 569, 597, 609, 612], "highest_polar_longitudinal_frequency_cm-1": 638}, "ground_state": {"method": "r²SCAN", "program": "dft", "energy_above_hull_meV_per_atom": 63, "magnetic_order": "antiferromagnetic", "kind_of_order_is_decided_in_this_method": false}, "notes_on_the_results": {"notes": ["The static permittivity is too unsure to count as a result. A vibration at Γ is imaginary, at 30i cm⁻¹, so in r²SCAN the crystal would distort, unless zero-point motion or heat holds it. The ions' response holds only at a minimum. Moving the atoms along the vibration at 30i cm⁻¹ would lower the space group to Cc. From the electrons and the real vibrations alone, the static permittivity would be 5.11 along b, and from 6.20 to 10.6 in the plane of a and c, with a mean of 7.31. That leaves out a polar vibration that came out imaginary or at zero, so a real crystal's value may be far higher for a field along that vibration's dipole.", "The lowest optical vibration's kinetic energy is 83% F and 14% Ag, and the highest one's 93% F.", "By site, the lowest vibration's kinetic energy is 33% F4, 27% F3, 14% Ag, 12% F1 and 11% F2.", "Where the gap without exact exchange is narrow or closed, as it is here, HSE06's electronic permittivity can be far off.", "Whether it has a gap depends on its magnetic state, since it is a metal in at least one other that was tried.", "The structure's symmetry forbids piezoelectricity.", "For comparison, the crystal was relaxed again and calculated wholly in PBEsol, with a U of 5 eV on Ag. Its volume there is 7.0% larger. Its gap on the k-mesh is then 0.61 eV. That gives a mean electronic permittivity of 4.36 and no firm static one, with the lowest vibration at 204i cm⁻¹. That relaxation, and any run in PBEsol with phonons or Berry phases, count in this record's times, but not in its values.", "The remaining notes are on the crystal's structure and ground state.", "The crystal's relaxation moved far from the starting structure.", "The magnetic order is undecided, since the lowest states are too close to rank with confidence.", "The gap depends on the order: in r²SCAN and on the same k-points, another state, with a net moment of 1.0 μB per formula unit, has a gap that is 0.12 eV narrower.", "Where a spin is spread over several atoms, as here, the gap in r²SCAN was typically about half of HSE06's in our tests."]}, "run_times": {"this_property": ["r²SCAN finite-difference Γ-point phonons with their ground state, 2 runs (20 atoms, spin-polarised): 45 min (128 k-points) and 3.9 h (512 k-points) on 16 vCPUs.", "r²SCAN single point with Berry-phase polarisation, 31 runs (20 atoms, 144 k-points, spin-polarised): 23 to 46 s each on 16 vCPUs (AMD EPYC), summing to 18 min.", "HSE06 single point (20 atoms, 30 k-points, spin-polarised): 61 s on 16 vCPUs (AMD EPYC).", "HSE06 DFPT permittivity and Born charges with their ground state (20 atoms, 30 k-points, spin-polarised): 83 min on 32 vCPUs (AMD EPYC).", "PBEsol+U single point, 4 runs (20 atoms, spin-polarised): from 14 s (18 k-points, light settings) to 21 s (32 k-points) on 4 vCPUs (AMD EPYC), summing to 67 s.", "PBEsol+U single point (20 atoms, 128 k-points, spin-polarised): 32 s on 16 vCPUs (AMD EPYC).", "PBEsol+U search for the lowest filling of the orbitals, 2 runs (20 atoms, 9 k-points, spin-polarised, light settings): 15 to 17 s each on 4 vCPUs (AMD EPYC).", "PBEsol+U relaxation (20 atoms, 75 k-points, spin-polarised, 11 steps): 69 s on 16 vCPUs (AMD EPYC).", "PBEsol+U single point with band energies, 2 runs (20 atoms, 128 k-points, spin-polarised): 31 s (bands at 34 k-points) and 54 s (bands at 133 k-points) on 16 vCPUs (AMD EPYC).", "PBEsol+U DFPT Γ-point phonons, permittivity and Born charges with their ground state (20 atoms, 128 k-points, 256-point k-mesh for the field's response in a reduced basis, spin-polarised): 43 min on 32 vCPUs (AMD EPYC).", "Together these used 148 vCPU-hours."]}}